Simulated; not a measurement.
{"formula": "NiIrSn2", "space_group": "P-3m1", "property": "relaxed structure and formation energy", "method": {"name": "r²SCAN", "program": "our DFT code", "known_error": "On alloys and other crystals with few anions or none in our tests, it missed measured formation enthalpies by 0.05 eV per atom and volumes by 1.5% on average. Its competing phases and elements may have used one too. Put on one zero, their energies agreed within 0.13 meV per atom in nine of ten, but about one magnetic run in fifty ended in another state."}, "notes": ["A learned potential took the relaxation's first steps, and DFT finished it. No distortion of lower symmetry was looked for, except any that an order of spins or orbitals brings, so the crystal may be unstable against one.", "The values with spin–orbit coupling rest on a further run, with no atom moved. All the others leave it out. In our tests on six compounds, our DFT code and VASP differed by 0.01 eV per atom on average in the coupling's effect on the formation energy.", "The hull is built from a list of measured and predicted phases of these elements, in the same method. Most of those were relaxed by a learned potential and then loosely by DFT, which in a few left the potential's cell as it was.", "In our tests the cohesive energies of 22 transition metals missed by 0.4 eV per atom on average, and a compound carries its elements' errors in proportion.", "The states at the Fermi level are averaged over about 0.1 eV.", "The formation energy is relative to ferromagnetic fcc Ni, fcc Ir and grey Sn.", "r²SCAN puts grey tin, the reference for Sn, about 0.1 eV per atom too far below white tin, the metal (against the real difference in Mehl et al., arXiv:2010.07168). So a metal's formation energy can be about 0.1 eV too high for each Sn atom, as our fit to measured intermetallics also finds, with a wide scatter. That changes its energy above the hull only where elemental Sn is a competing phase."], "structure": {"cell": {"a": 3.993, "c": 5.304}, "sites": [["Ni", "1a", 0, 0, 0], ["Ir", "1b", 0, 0, 0.5], ["Sn", "2d", "1/3", "2/3", 0.2414]], "relaxed_in": "r²SCAN", "before_relaxation": {"source": "a calculated one, made by putting other elements into a structure from the Materials Project or the Crystallography Open Database and relaxing it with the learned potential PET-OMat", "space_group": "P-3m1", "cell": {"a": 4.041, "c": 5.308}, "sites": [["Ni", "1a", 0, 0, 0], ["Ir", "1b", 0, 0, 0.5], ["Sn", "2d", "1/3", "2/3", 0.2421]]}}, "values": {"formation_energy_eV_per_atom": -0.247, "energy_above_hull_meV_per_atom": 15, "cohesive_energy_eV_per_atom": 4.82, "band_gap_eV": 0.0, "states_at_fermi_level_per_eV_per_atom": 0.43, "unenhanced_sommerfeld_coefficient_mJ_per_K2_per_mol_of_atoms": 1.0, "density_g_per_cm3": 11.07, "volume_Å3_per_atom": 18.31, "magnetic_order": "none", "formation_energy_with_spin_orbit_eV_per_atom": -0.235, "band_gap_with_spin_orbit_eV": 0.0, "states_at_fermi_level_with_spin_orbit_per_eV_per_atom": 0.45, "dimensions_of_bonding": 3, "is_polar": false, "nearest_neighbours_Å": {"Ni–Sn": 2.64, "Ni–Ir": 2.65}, "neighbours": {"Ni": "6 Sn at 2.64 Å and 2 Ir at 2.65 Å", "Ir": "2 Ni at 2.65 Å and 6 Sn at 2.68 Å", "Sn": "3 Ni at 2.64 Å and 3 Ir at 2.68 Å"}, "shortest_distances_of_other_pairs_Å": {"Sn–Sn": 3.45, "Ni–Ni": 3.99, "Ir–Ir": 3.99}, "lowest_mixture_of_other_formulas": [{"formula": "Ni3Sn2", "space_group": "Pnma", "share_of_atoms": 0.417, "formation_energy_eV_per_atom": -0.215, "structure_is_from": "the Materials Project"}, {"formula": "IrSn", "space_group": "P6_3/mmc", "share_of_atoms": 0.333, "formation_energy_eV_per_atom": -0.253, "structure_is_from": "the Materials Project"}, {"formula": "IrSn2", "space_group": "Fm-3m", "share_of_atoms": 0.25, "formation_energy_eV_per_atom": -0.298, "structure_is_from": "the Materials Project"}], "energy_above_that_mixture_meV_per_atom": 2}, "notes_on_the_results": {"notes": ["The crystal lies 15 meV per atom above another structure of this formula, one built by analogy with a form of NiIrGe₂, in space group Pnnm. That structure has a formation energy of −0.262 eV per atom and 18.4 Å³ per atom, and is listed with 8 atoms in its primitive cell. On its own mesh of k-points, that structure's gap is zero in r²SCAN.", "No lower state came from starting with parallel or opposed spins."]}, "run_times": {"relaxation_and_ground_state": ["The learned potential PET-OMat, first guess at the structure, which DFT may not use (4 atoms): 7 s on 4 vCPUs (AMD EPYC).", "Our DFT code, r²SCAN single point, 8 runs: from 7 s (4 atoms, 144 k-points, spin-polarised) to 20 s (8 atoms, 243 k-points, spin-polarised, light settings) on 4 vCPUs (AMD EPYC), summing to 80 s.", "Our DFT code, r²SCAN single point, 2 runs (8 atoms, 288 k-points, spin-polarised, light settings): 10 to 11 s each on 16 vCPUs (AMD EPYC).", "Our DFT code, r²SCAN relaxation (4 atoms, 486 k-points, 5 steps): 9 s on 4 vCPUs (AMD EPYC).", "Our DFT code, r²SCAN relaxation (4 atoms, 3,757 k-points, 5 steps): 20 s on 16 vCPUs (AMD EPYC).", "Our DFT code, r²SCAN single point with band energies (4 atoms, 800 k-points, bands at 406 k-points): 21 s on 4 vCPUs (AMD EPYC).", "Our DFT code, r²SCAN single point with density of states (4 atoms, 2,304 k-points): 20 s on 4 vCPUs (AMD EPYC).", "Our DFT code, r²SCAN+SOC single point with density of states (4 atoms, 2,304 k-points): 19 s on 16 vCPUs (AMD EPYC).", "Together these used 25 vCPU-minutes."]}}